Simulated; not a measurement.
{"formula": "Zn2AlO2N", "space_group": "Cmc2_1", "property": "point defect", "of": {"defect": "N vacancy"}, "method": {"name": "HSE06 supercell at one k-point, with the atoms held where r²SCAN left them after a search in PBEsol, and corrected for its size", "program": "VASP 6.6.1, with our DFT code for the band gap and the permittivities, and pydefect 0.10.1 for the correction", "known_error": "Seven anion vacancies' levels were 0.5 eV from measured ones on average."}, "notes": ["Charges from +3 to +1 were calculated, in a supercell of 72 atoms whose images lie 9.5 Å apart. There, at one mean-value k-point, away from Γ, VASP relaxed seven defect structures with PBEsol, and then, with r²SCAN, the best at each charge that the defect held. A relaxation stops, often at its first step in the second functional, once it is predicted to gain under 4 meV more in the first or 8 meV in the second, and that gain is counted. One that runs out of steps may have up to 50 meV left. The size correction (after Kumagai and Oba) uses a static permittivity of 8.0 to 10.1 by axis.", "The remaining notes are on the crystal's structure and ground state.", "The gap of an oxide of Zn, Cd, In or tetravalent Sn in r²SCAN is often half the real one."], "caution": "Some of these results are doubtful; see the notes after them.", "structure": {"cell": {"a": 9.463, "b": 5.531, "c": 5.169}, "sites": [["Zn", "8b", 0.1594, 0.1751, 0], ["Al", "4a", 0, 0.3406, 0.4963], ["O", "8b", 0.1551, 0.1761, 0.6045], ["N", "4a", 0, 0.3548, 0.1405]], "relaxed_in": "r²SCAN", "starting_structure": "a calculated one from the Alexandria database"}, "values": {"host_band_gap_eV": 3.31, "stable_charges": null, "transition_levels": [{"charges": "+3/+1", "above_valence_band_eV": 0.96, "below_conduction_band_eV": 2.35}, {"charges": "+1/0", "above_valence_band_eV": null, "below_conduction_band_eV": null}]}, "ground_state": {"method": "r²SCAN", "program": "our DFT code", "energy_above_hull_meV_per_atom": 10, "magnetic_order": "none"}, "notes_on_the_results": {"notes": ["VASP then ran HSE06 on three of the defect's structures and on the perfect cell, with the atoms held. Those are the states that were stable in r²SCAN or might become so, and the hybrid hasn't tested any other charge. The valence-band top is the perfect cell's highest level, moved by r²SCAN's step from its k-point to the true top, and the gap of 3.3 eV is HSE06's by our DFT code.", "The study in r²SCAN has these doubts. With the Fermi level at the valence-band top, O on N's site and a distant vacancy of O together cost 2.0 eV less, so there this vacancy may turn into such a pair. No charge more negative than +1 was calculated. The defect may rearrange again to take more carriers, so which of those are stable isn't known. The hybrid ran only on its structures, so a level beside a charge of 0 isn't settled here either.", "As the Fermi level rises through the gap, the defect's charge seems to go from +3 to +1, then 0. (+3/+1) lies 0.96 eV above the valence-band top and 2.35 eV below the conduction-band bottom. It takes more than one electron at once (negative U), and there the charge +2 lies 0.15 eV higher. (+1/0) is shallow: no supercell had that charge, and a hydrogen-like model with a calculated band mass of 0.28 free-electron masses binds it by roughly 0.049 eV. No negative state was found to be stable in the gap.", "Counting from the valence-band top, the study from r²SCAN's energies, in the same gap, has (+3/+1) at 0.99 eV; (+1/0) shallow, about 0.049 eV from the conduction-band bottom by a hydrogen-like model. Not all of that study's levels are settled.", "At a charge of +3, its 2 nearest Al (at first 1.84 Å away) move by 0.4 to 0.9 Å outwards, and its 2 nearest Zn (at first 1.95 Å away) move about 0.5 Å outwards. At a charge of +1, its 2 nearest Al (at first 1.84 Å away) move about 0.1 Å outwards, and its 2 nearest Zn (at first 1.95 Å away) move about 0.15 Å inwards.", "No run was made at a charge of 0, so a deeper state there isn't ruled out. No run was made at a negative charge, since the search stops where PBEsol shows no level of the defect's own for more electrons, so such a state isn't ruled out. No search was made for a distortion that traps its electron on the host's atoms, and one so light is taken to stay free.", "HSE06 often makes so wide a gap too narrow, by a few tenths of an eV or, in the widest, by over 2 eV, so levels may lie further from one edge or both than is given, and one just inside the true gap may be missed."]}, "run_times": {"this_property": ["Our DFT code, r²SCAN single point (12 atoms, 72 k-points): 8 s on 4 vCPUs (AMD EPYC).", "Our DFT code, HSE06 single point with band energies (12 atoms, 105 k-points, bands at 4 k-points): 80 s on 16 vCPUs (AMD EPYC).", "Our DFT code, r²SCAN single point with band energies (12 atoms, 126 k-points, bands at 4 k-points): 25 s on 4 vCPUs (Intel Xeon Platinum 8259CL).", "Our DFT code, r²SCAN DFPT Γ-point phonons, permittivity and Born charges with their ground state (12 atoms, 120 k-points, further k-points of its own for the field's response): 38 s on 16 vCPUs (AMD EPYC).", "pydefect, finite-size charge corrections, 13 runs: 2 to 3 s each on 4 vCPUs, summing to 32 s.", "Its runs, timed or not, include those on the perfect crystal, and the semilocal search for the defect's structures."]}}